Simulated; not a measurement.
{"material": "amorphous SiO₂/largely crystalline HfO₂ with an oxide layer of 50% Ce and 50% Ga", "family": "dipole layers between amorphous silica and largely crystalline hafnia", "design": {"dopant": "Ce", "codopant": "Ga", "share": 50}, "added_cations_1e14_per_cm2": {"Ce": 3.63, "Ga": 3.63}, "method": "Learned potentials made this structure. NEP89 quenched the two films, and PET-MAD relaxed them, and then, with every mass set to 25 u, melted the middle of the stack at 5000 K, held it at 3200 K for 4.5 ps, cooled it to 1400 K in 9 ps and then to 100 K, and relaxed it. r²SCAN at 500 eV (PAW, Γ point, dipole correction) then relaxed it for up to 12 steps, towards 0.12 eV/Å. Atoms tagged 0 stayed where the potentials put them, and those tagged 2 moved as one body. The undoped stacks' and crystalline oxides' values were calculated beforehand in the DFT code, with the same PAW files. A threshold shift is the vacuum step of a blank, which is the same stack with a layer of HfO₂, less this stack's.", "check_against_measurements": "This method missed its check: for six elements, differences between mean shifts were 0.32 V off, where 0.25 was allowed and predicting no change gives 0.44. That supports a large change's direction, and not its size. The other quantities are unchecked. No measured shift was compared for Ce. No measured shift was compared for Ga.", "limits": "There is no silicon channel, gate metal or fixed charge, and the layer was put at the interface by hand. The potentials have no explicit long-range electrostatics. PET-MAD's energies favour large dipoles more than r²SCAN's do, so it probably exaggerates differences between layers. The slab's free faces can set its gap. The melt's height is fixed by an assumed volume for each oxide, which the added thickness mostly repeats.", "note": "This is one small glass. Its step scatters from glass to glass by 0.6 to 1.2 V, depending on the layer, so only the mean of many is a prediction. A state's shares are as the DFT code divides it among the atoms, and another division would give other shares.", "zero_of_the_shifts": "The blank only adds HfO₂ to HfO₂, which should shift nothing, yet its vacuum step lies 0.26 ± 0.05 V from that of the stack with no layer, for an unknown cause. So the zero of these shifts is unsure by about that much, and those from the blank were mostly more negative than the measured ones. This layer's mean shift is negative from the blank and positive from the stack with no layer, so the calculation doesn't show which way it moves a threshold.", "threshold_shift_of_all_cells_V": {"mean": -0.253, "standard_error": 0.059, "cells": 126, "mean_from_the_stack_with_no_layer": 0.024}, "r2SCAN": {"vacuum_step_hafnia_less_silica_eV": -1.384, "slab_gap_eV": 1.218, "highest_filled_state_shares": {"O": 0.95, "Si": 0.0, "Hf": 0.04, "Ce": 0.01, "Ga": 0.0}, "lowest_empty_state_shares": {"O": 0.05, "Si": 0.0, "Hf": 0.0, "Ce": 0.94, "Ga": 0.0}, "threshold_shift_V": 0.433, "largest_force_left_eV_per_angstrom": 0.076, "dopants": {"Ce": {"effective_coordination_number": 5.44, "oxygen_bond_angstrom": 2.266, "share_of_its_oxygens_on_Si": 0.45, "share_of_its_oxygens_on_Hf": 0.6}, "Ga": {"effective_coordination_number": 3.96, "oxygen_bond_angstrom": 1.864, "share_of_its_oxygens_on_Si": 0.21, "share_of_its_oxygens_on_Hf": 0.71}}, "Si_O_Si_bridges": 40, "oxygens_on_one_Si": 17, "O_O_bonds": 0}, "structure_from_the_learned_potentials": {"cell_angstrom": [10.5, 10.5, 29.0], "elements": "O O O O Si O O Si O O O Si O O Si O O Si O O O O O O O O O O Si O Si O Si O O Si O Si O O O O Si O Si O O Si O O Si Si Si O O Si O O O O O Si Si O Si Si O Si Si Si O O O O O O O O O O Hf Hf Hf Hf Hf O Hf O O Hf Hf O O O O O O O O Hf O O O Hf Hf O Hf O O Hf Hf O Hf O O Hf O O O O O O Hf O O Hf Hf Hf O O Hf Hf Hf O Hf O O O O O O O O O Ce O O Ga Ce Ce O O Ce Ga O O O O Ga O O O O Ga O O", "tags": "0100001010110000100011001011011001110111011010101010100011111110001101102121212122212111221212222211221212211112222121111221121121112222111112211111111111111111111111", "positions_angstrom": [[1.927, 1.31, 7.664], [7.84, 9.691, 13.014], [3.949, 4.829, 5.893], [0.362, 1.265, 5.543], [1.901, 1.433, 6.031], [4.692, 8.739, 5.409], [6.492, 6.752, 12.162], [2.369, 4.428, 6.023], [1.238, 1.712, 12.25], [0.579, 6.617, 7.466], [8.756, 5.829, 11.466], [6.898, 4.263, 15.192], [9.398, 4.539, 7.244], [5.057, 4.369, 8.093], [8.849, 8.543, 6.088], [2.846, 0.21, 5.516], [0.1, 9.556, 12.038], [0.757, 1.27, 8.78], [10.086, 7.746, 5.367], [2.122, 8.178, 5.888], [8.988, 1.286, 11.982], [6.656, 4.261, 16.785], [7.41, 8.107, 5.456], [7.438, 3.297, 8.469], [1.08, 2.78, 16.418], [5.612, 6.641, 6.702], [4.687, 8.133, 9.762], [2.227, 8.532, 10.706], [5.364, 5.053, 6.662], [0.763, 5.962, 12.094], [4.793, 0.296, 16.432], [6.166, 9.104, 7.527], [8.04, 3.655, 6.992], [4.107, 10.335, 18.04], [0.055, 5.163, 9.569], [8.721, 8.4, 9.312], [9.86, 1.13, 7.976], [10.199, 2.295, 12.45], [3.592, 1.124, 11.072], [1.325, 2.392, 9.804], [2.357, 2.89, 5.469], [8.22, 9.751, 10.193], [7.297, 6.222, 10.87], [6.804, 4.389, 6.181], [2.314, 2.182, 11.108], [1.598, 4.3, 7.478], [4.396, 8.966, 12.289], [5.981, 8.136, 6.219], [6.421, 0.764, 11.504], [1.528, 5.65, 5.268], [5.153, 1.136, 10.544], [9.491, 1.085, 6.388], [6.092, 3.814, 9.219], [8.904, 10.156, 5.937], [3.611, 9.394, 7.714], [0.962, 7.053, 5.949], [5.4, 2.662, 10.072], [10.199, 8.102, 9.906], [7.604, 7.273, 9.68], [0.828, 10.421, 9.65], [6.433, 4.971, 10.306], [7.921, 0.069, 11.618], [3.728, 8.089, 11.103], [8.875, 8.168, 7.662], [4.966, 9.235, 8.606], [0.256, 5.11, 7.982], [3.59, 6.559, 11.656], [10.223, 5.169, 11.161], [3.306, 9.262, 6.115], [0.737, 9.146, 10.634], [5.251, 0.158, 9.287], [8.444, 2.309, 6.168], [2.536, 6.505, 23.67], [2.503, 0.134, 20.079], [2.532, 1.256, 23.673], [1.278, 8.072, 16.479], [6.034, 8.945, 23.729], [6.34, 10.242, 17.023], [4.281, 1.295, 21.719], [3.617, 4.634, 17.057], [9.535, 5.134, 22.199], [4.284, 2.548, 23.303], [0.785, 7.797, 23.3], [1.413, 6.61, 13.855], [7.783, 7.798, 23.3], [7.914, 5.48, 14.774], [4.137, 8.78, 14.243], [9.404, 0.298, 19.993], [7.783, 1.298, 21.718], [0.784, 2.547, 23.301], [0.708, 1.034, 19.641], [2.535, 8.946, 23.732], [10.12, 7.874, 18.84], [0.786, 4.019, 21.912], [0.78, 1.296, 21.717], [2.534, 3.697, 23.73], [9.533, 6.502, 23.671], [7.781, 6.547, 21.716], [8.726, 1.157, 17.117], [4.41, 1.023, 19.628], [6.032, 6.504, 23.67], [9.534, 3.693, 23.724], [3.456, 6.755, 14.556], [2.536, 10.384, 22.204], [0.893, 6.545, 19.621], [6.034, 1.255, 23.673], [6.034, 5.134, 22.2], [6.134, 7.484, 19.568], [9.537, 5.704, 20.147], [7.624, 0.472, 18.875], [4.423, 6.541, 19.404], [7.784, 9.271, 21.913], [6.034, 10.384, 22.203], [9.535, 8.942, 23.724], [6.035, 3.696, 23.727], [1.963, 3.886, 18.124], [4.282, 6.545, 21.714], [2.528, 5.234, 19.948], [3.037, 3.593, 11.397], [5.404, 0.037, 14.799], [7.843, 9.04, 18.62], [4.284, 4.019, 21.913], [4.284, 7.796, 23.301], [8.168, 8.452, 15.83], [6.175, 2.012, 18.92], [7.784, 2.548, 23.301], [6.629, 8.102, 17.161], [8.207, 7.231, 19.624], [4.284, 9.269, 21.914], [3.467, 2.675, 18.915], [2.356, 9.224, 17.674], [5.244, 3.48, 17.906], [9.536, 10.384, 22.201], [0.788, 9.27, 21.914], [2.534, 5.133, 22.2], [7.784, 4.02, 21.912], [6.037, 10.4, 20.142], [5.386, 4.839, 19.476], [7.945, 6.605, 17.749], [2.605, 7.784, 19.095], [5.388, 4.781, 14.642], [9.534, 1.252, 23.673], [0.783, 6.545, 21.716], [0.781, 5.514, 17.916], [7.75, 7.464, 13.85], [0.596, 2.845, 19.12], [4.788, 1.9, 16.569], [0.376, 9.427, 13.824], [7.608, 0.662, 15.07], [9.954, 7.03, 16.617], [2.059, 8.632, 13.811], [10.131, 0.16, 14.958], [4.088, 4.847, 12.687], [0.007, 1.193, 16.453], [5.804, 7.804, 15.083], [0.426, 5.503, 15.234], [10.051, 3.618, 11.544], [2.341, 4.504, 13.899], [4.396, 5.892, 15.897], [10.105, 7.704, 14.164], [4.816, 7.016, 17.355], [0.995, 0.223, 17.755], [7.246, 2.745, 14.682], [0.906, 3.751, 14.837], [3.447, 9.788, 15.933], [10.137, 2.742, 14.004]]}, "structure_after_r2SCAN": {"cell_angstrom": [10.5, 10.5, 29.0], "elements": "O O O O Si O O Si O O O Si O O Si O O Si O O O O O O O O O O Si O Si O Si O O Si O Si O O O O Si O Si O O Si O O Si Si Si O O Si O O O O O Si Si O Si Si O Si Si Si O O O O O O O O O O Hf Hf Hf Hf Hf O Hf O O Hf Hf O O O O O O O O Hf O O O Hf Hf O Hf O O Hf Hf O Hf O O Hf O O O O O O Hf O O Hf Hf Hf O O Hf Hf Hf O Hf O O O O O O O O O Ce O O Ga Ce Ce O O Ce Ga O O O O Ga O O O O Ga O O", "tags": "0100001010110000100011001011011001110111011010101010100011111110001101102121212122212111221212222211221212211112222121111221121121112222111112211111111111111111111111", "positions_angstrom": [[1.927, 1.31, 7.664], [7.829, 9.582, 12.946], [3.949, 4.829, 5.893], [0.362, 1.265, 5.543], [1.901, 1.433, 6.031], [4.692, 8.739, 5.409], [6.454, 6.715, 12.088], [2.369, 4.428, 6.023], [1.204, 1.674, 12.223], [0.579, 6.617, 7.466], [8.742, 5.798, 11.469], [6.905, 4.053, 15.075], [9.398, 4.539, 7.244], [5.057, 4.369, 8.093], [8.849, 8.543, 6.088], [2.846, 0.21, 5.516], [0.133, 9.497, 11.963], [0.757, 1.27, 8.78], [10.086, 7.746, 5.367], [2.122, 8.178, 5.888], [8.954, 1.184, 11.887], [6.668, 3.947, 16.662], [7.41, 8.107, 5.456], [7.438, 3.297, 8.469], [1.122, 2.477, 16.257], [5.612, 6.641, 6.702], [4.714, 8.062, 9.684], [2.225, 8.444, 10.562], [5.364, 5.053, 6.662], [0.788, 5.821, 12.056], [4.784, 0.022, 16.252], [6.166, 9.104, 7.527], [8.04, 3.655, 6.992], [4.125, 9.951, 17.824], [0.027, 5.116, 9.563], [8.702, 8.348, 9.288], [9.86, 1.13, 7.976], [10.136, 2.192, 12.394], [3.562, 1.106, 11.069], [1.287, 2.393, 9.802], [2.357, 2.89, 5.469], [8.154, 9.678, 10.149], [7.29, 6.166, 10.825], [6.804, 4.389, 6.181], [2.277, 2.145, 11.089], [1.598, 4.3, 7.478], [4.364, 8.923, 12.146], [5.981, 8.136, 6.219], [6.382, 0.706, 11.518], [1.528, 5.65, 5.268], [5.126, 1.105, 10.556], [9.491, 1.085, 6.388], [6.079, 3.775, 9.207], [8.904, 10.156, 5.937], [3.611, 9.394, 7.714], [0.962, 7.053, 5.949], [5.392, 2.628, 10.074], [10.18, 8.057, 9.871], [7.612, 7.184, 9.623], [0.841, 10.398, 9.614], [6.423, 4.903, 10.317], [7.872, -0.016, 11.568], [3.714, 8.007, 10.983], [8.875, 8.168, 7.662], [4.966, 9.235, 8.606], [0.256, 5.11, 7.982], [3.616, 6.478, 11.536], [10.192, 5.084, 11.147], [3.306, 9.262, 6.115], [0.749, 9.092, 10.552], [5.233, 0.147, 9.294], [8.444, 2.309, 6.168], [2.483, 6.073, 23.426], [2.469, -0.279, 19.819], [2.479, 0.824, 23.429], [1.36, 7.656, 16.246], [5.981, 8.513, 23.485], [6.351, 9.992, 16.836], [4.228, 0.863, 21.475], [3.618, 4.358, 16.95], [9.481, 4.702, 21.955], [4.231, 2.116, 23.059], [0.732, 7.365, 23.057], [1.419, 6.41, 13.835], [7.73, 7.366, 23.056], [7.91, 5.28, 14.683], [4.142, 8.577, 14.073], [9.39, -0.109, 19.783], [7.73, 0.866, 21.474], [0.731, 2.115, 23.058], [0.679, 0.629, 19.408], [2.482, 8.514, 23.488], [10.082, 7.528, 18.622], [0.732, 3.587, 21.669], [0.727, 0.864, 21.473], [2.481, 3.265, 23.486], [9.48, 6.07, 23.427], [7.728, 6.115, 21.472], [8.717, 0.882, 16.962], [4.368, 0.654, 19.409], [5.979, 6.072, 23.427], [9.481, 3.261, 23.48], [3.517, 6.532, 14.374], [2.483, 9.952, 21.96], [0.849, 6.189, 19.401], [5.981, 0.823, 23.429], [5.981, 4.702, 21.956], [6.071, 7.164, 19.368], [9.485, 5.341, 19.899], [7.597, 0.143, 18.748], [4.378, 6.201, 19.211], [7.73, 8.839, 21.669], [5.981, 9.952, 21.959], [9.482, 8.51, 23.48], [5.982, 3.264, 23.484], [1.949, 3.543, 17.992], [4.229, 6.113, 21.47], [2.464, 4.837, 19.73], [2.996, 3.565, 11.335], [5.414, -0.178, 14.632], [7.812, 8.714, 18.456], [4.231, 3.586, 21.67], [4.23, 7.364, 23.057], [8.19, 8.18, 15.736], [6.156, 1.686, 18.774], [7.731, 2.116, 23.058], [6.588, 7.841, 17.01], [8.143, 6.876, 19.434], [4.231, 8.837, 21.67], [3.467, 2.333, 18.732], [2.36, 8.857, 17.458], [5.249, 3.161, 17.779], [9.482, 9.952, 21.957], [0.735, 8.838, 21.67], [2.481, 4.701, 21.957], [7.73, 3.588, 21.668], [5.983, 10.018, 19.905], [5.382, 4.514, 19.353], [7.862, 6.293, 17.559], [2.562, 7.412, 18.898], [5.397, 4.572, 14.536], [9.481, 0.82, 23.43], [0.73, 6.113, 21.472], [0.744, 5.155, 17.711], [7.757, 7.301, 13.751], [0.578, 2.446, 18.918], [4.767, 1.622, 16.417], [0.385, 9.21, 13.715], [7.588, 0.478, 14.947], [9.896, 6.704, 16.461], [2.067, 8.414, 13.666], [10.094, -0.067, 14.812], [4.105, 4.766, 12.583], [0.006, 0.934, 16.297], [5.833, 7.645, 14.924], [0.33, 5.23, 15.081], [9.958, 3.54, 11.527], [2.375, 4.316, 13.868], [4.33, 5.602, 15.764], [10.106, 7.5, 14.059], [4.752, 6.773, 17.158], [0.98, -0.157, 17.51], [7.232, 2.554, 14.502], [0.915, 3.51, 14.723], [3.42, 9.566, 15.718], [10.054, 2.558, 13.963]]}, "run_times": ["melt and quench of 2 cells with the learned potential PET-MAD, 64 runs (166 atoms): 2,570 to 5,156 s each on 4 vCPUs (AMD EPYC, Intel Xeon).", "r²SCAN relaxation, 128 runs (166 atoms): 388 to 4,850 s each on 16 vCPUs (AMD EPYC, Intel Xeon).", "HSE06 single point, 4 runs (166 atoms): 879 to 1,239 s each on 16 vCPUs (AMD EPYC, Intel Xeon)."]}